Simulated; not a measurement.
{"formula": "Sc2ZrZn5", "space_group": "Amm2", "property": "relaxed structure and formation energy", "method": {"name": "r²SCAN", "program": "dft", "known_error": "On alloys and other crystals with few anions or none in our tests, it missed measured formation enthalpies by 0.05 eV per atom and volumes by 1.5% on average. Its competing phases and elements may have used any of our builds. Put on one zero, their energies agreed within 0.13 meV per atom in nine of ten, but about one magnetic run in fifty ended in another state."}, "notes": ["The hull is built from a list of measured and predicted phases of these elements, in the same method. Most of those were relaxed by a learned potential and then loosely by DFT, which in a few left the potential's cell as it was.", "In our tests the cohesive energies of 22 transition metals missed by 0.4 eV per atom on average, and a compound carries its elements' errors in proportion.", "The states at the Fermi level are averaged over about 0.1 eV.", "A label such as Sc1 counts that element's sites, in the structure's order.", "The formation energy is relative to hcp Sc (ferromagnetic in r²SCAN, unlike the real metal; the moments lower that metal by about 40 meV per Sc atom), ω-Zr (lower in r²SCAN than its usual form) and hcp Zn.", "Our list of phases has no other structure of this formula, so none was compared."], "caution": "Some of these results are doubtful; see the notes after them.", "values": {"formation_energy_eV_per_atom": -0.313, "energy_above_hull_meV_per_atom": 82, "cohesive_energy_eV_per_atom": 2.95, "band_gap_eV": 0.0, "states_at_fermi_level_per_eV_per_atom": 0.54, "unenhanced_sommerfeld_coefficient_mJ_per_K2_per_mol_of_atoms": 1.28, "density_g_per_cm3": 6.1, "volume_Å3_per_atom": 17.27, "magnetic_order": "none", "dimensions_of_bonding": 3, "is_polar": true, "nearest_neighbours_Å": {"Sc–Zn": 2.68, "Zn–Zn": 2.69, "Zr–Zn": 2.82}, "neighbours": {"Sc1": "10 Zn at 2.68 to 3.14 Å, 2 Sc at 3.15 Å and 2 Zr at 3.29 Å", "Sc2": "10 Zn (8 at 2.72 to 2.89 and 2 at 3.25 Å) and 2 Sc at 3.15 Å [distorted anticuboctahedron]", "Zr": "10 Zn (6 at 2.82, 2 at 2.94 and 2 at 2.95 Å) and 2 Sc at 3.29 Å [distorted anticuboctahedron]", "Zn1": "8 Zn (2 at 2.69, 4 at 2.93 and 2 at 3.06 Å), 2 Zr at 2.95 Å and 4 Sc (2 at 3.14 and 2 at 3.25 Å)", "Zn2": "4 Sc (1 at 2.68, 2 at 2.72 and 1 at 3.11 Å), 5 Zn (1 at 2.76, 2 at 2.90 and 2 at 2.93 Å) and 2 Zr at 2.82 and 2.94 Å", "Zn3": "5 Zn at 2.69 to 3.06 Å, 2 Zr at 2.82 Å and 4 Sc (1 at 2.84, 2 at 2.85 and 1 at 2.89 Å)"}, "lowest_mixture_of_other_formulas": [{"formula": "ScZn2", "space_group": "P6/mmm", "share_of_atoms": 0.375, "formation_energy_eV_per_atom": -0.407, "structure_is_by_analogy": true}, {"formula": "ZrZn2", "space_group": "Fd-3m", "share_of_atoms": 0.375, "formation_energy_eV_per_atom": -0.374, "structure_is_from": "the Materials Project"}, {"formula": "ScZn", "space_group": "Pm-3m", "share_of_atoms": 0.25, "formation_energy_eV_per_atom": -0.407, "structure_is_from": "the Materials Project"}], "energy_above_that_mixture_meV_per_atom": 82}, "structure": {"cell": {"a": 4.528, "b": 6.458, "c": 9.452}, "sites": [["Sc", "2a", 0, 0, 0], ["Sc", "2b", 0.5, 0, 0.232], ["Zr", "2a", 0, 0, 0.5689], ["Zn", "2b", 0.5, 0, 0.7695], ["Zn", "4d", 0, 0.2139, 0.2949], ["Zn", "4e", 0.5, 0.2678, -0.0131]], "relaxed_in": "r²SCAN", "before_relaxation": {"source": "a calculated one from the Open Quantum Materials Database", "space_group": "Amm2", "cell": {"a": 4.542, "b": 6.791, "c": 9.162}, "sites": [["Sc", "2a", 0, 0, 0], ["Sc", "2b", 0.5, 0, 0.282], ["Zr", "2a", 0, 0, 0.5496], ["Zn", "2b", 0.5, 0, 0.7707], ["Zn", "4d", 0, 0.2305, 0.2762], ["Zn", "4e", 0.5, 0.2405, 0.028]]}}, "notes_on_the_results": {"notes": ["DFT reaches this structure both by itself and after a learned potential has taken the relaxation's first steps. No distortion of lower symmetry was looked for, except any that an order of spins or orbitals brings, so the crystal may be unstable against one.", "The crystal's relaxation moved far from the starting structure.", "No lower state came from starting with parallel or opposed spins."]}, "run_times": {"relaxation_and_ground_state": ["The learned potential PET-MAD, first guess at the structure, which DFT may not use (8 atoms): 9 s on 4 vCPUs (AMD EPYC).", "r²SCAN single point, 10 runs (8 atoms): from 13 s (288 k-points, light settings) to 37 s (648 k-points) on 4 vCPUs (Intel Xeon), summing to 3.7 min.", "r²SCAN single point, 5 runs (16 atoms, spin-polarised, light settings): from 19 s (120 k-points) to 45 s (126 k-points) on 16 vCPUs (Intel Xeon), summing to 2.5 min.", "r²SCAN relaxation (8 atoms, 256 k-points, 6 steps): 9 s on 16 vCPUs (AMD EPYC).", "r²SCAN relaxation (8 atoms, 96 k-points, 9 steps): 29 s on 4 vCPUs (Intel Xeon).", "r²SCAN single point with band energies (8 atoms, 336 k-points, bands at 257 k-points): 29 s on 16 vCPUs (Intel Xeon).", "Together these used 67 vCPU-minutes."]}}